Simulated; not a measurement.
{"title": "Cl₂ breaking the Si–Si back bond of (*Si)₃SiH, on Si(111), with one H on each top Si atom", "sort": "cleavage of a back bond", "process": "chemical etching, by neutral molecules or atoms in a vacuum, with no ions, light or solvent", "equation": "(*Si)₃SiH + Cl₂(g) → (*Si)₂SiHCl + *SiCl", "notation": "A star marks an atom that is bound to the rest of the solid, a dot a dangling bond, and (g) one molecule or atom in the gas.", "surface": "Si(111), with one H on each top Si atom.", "molecules": ["Cl₂, chlorine"], "series": [{"series": "A molecule breaks one of a surface atom's bonds (the proton's relay: none; the surface: Si(111), with one H on each top Si atom; the site: 1; the bond: to *Si (a back bond); the atom's end groups: H; the atom's bonds to the solid: 3)", "what_changes": "the etchant", "here": "Cl₂"}, {"series": "A molecule breaks one of a surface atom's bonds (the etchant: Cl₂; the proton's relay: none; the surface: Si(111), with one H on each top Si atom; the site: 1; the bond: to *Si (a back bond); the atom's bonds to the solid: 3)", "what_changes": "the atom's end groups", "here": "H"}, {"series": "A molecule breaks one of a surface atom's bonds (the etchant: Cl₂; the proton's relay: none; the atom's end groups: H; the atom's bonds to the solid: 3; the kind of bond: one to the solid)", "what_changes": "the surface and its site, and where an atom has unlike bonds the one that breaks", "here": "Si(111), with one H on each top Si atom; site 1; (*Si)₃SiH; bond to *Si (a back bond)"}], "method": {"slab": "The slab was cut from the bulk crystal, with 3 bilayers and an H-capped back. The lowest bilayer and its H are held. For this record DFT relaxed all but the 27 held atoms of the slab's 72 (Si₅₄H₁₈), in a periodic cell of 11.53 by 11.53 Å at 120° (1.15 nm²) that is 27.5 Å high.", "dft": "Plane-wave PAW DFT, with a cutoff of 510 eV (around which the plane waves fade out), a 2×2 mesh of k-points shifted from Γ by 0.5 and 0.5 of a step, Gaussian smearing of 0.01 eV and a dipole correction. Each gas is one molecule in a box, at the same cutoff. Structures were converged on r²SCAN+rVV10's own forces, to 0.03 eV/Å unless a doubt says otherwise, by our optimiser, in which a learned potential only chooses the next point. Each energy is then a single point with a search for lower electronic states, magnetic ones included. The values in HSE06-D3(BJ), rev-vdW-DF2, RPBE and ωB97M-V are such single points on r²SCAN+rVV10's structures, and not those methods' own minima or saddles. RPBE has no dispersion term, so can put a state that dispersion binds, as it does a large adsorbed molecule, far too high.", "search": "Paths were searched with the potential PET-MAD (PET-MAD-S 1.6, learned from r²SCAN without spin), with D3(BJ) added. From 3 choices of reacting atoms it relaxed 99 poses with the bonds half made, tried to climb from 7 of them to saddles, and drove the bonds from 26 other starts, and found 23 paths, repeats included. One of the lowest paths was then tried in DFT. A path, or another reaction altogether, may exist. Beside those counts, a second search from 25 new starts, with another learned potential, offered DFT no further path. Paths that begin after some other reaction were refused. That was so for 9 of the first search's tries, so another reaction may come first. Products with no other broken bond were also sought from every side of the bond. A further try sought open lines along which to lead the etchant to the bond, but none looked promising in PET-MAD, so DFT followed none.", "zero_point_terms": "They are harmonic, from the vibrations of 15 atoms at and around the reacting bonds, with all the others held.", "warnings": "The optimiser's points go through the program's interface for dynamics, which can warn of a trajectory's energy whenever the search jumps to an unrelated structure. A real change of electronic state at a given structure shows against its single point, and is then listed as a doubt."}, "known_errors": ["Where 17 saddles from the same search were set against experiments, mostly for small molecules on silicon and metals, r²SCAN+rVV10's energy from the gas was off by 0.38 eV on average (70% of their mean size), and too low in 16. Against seven measured activation energies of eliminations from silanes, halodisilanes and germanes in the gas, r²SCAN+rVV10 with zero-point terms was off by 0.18 eV on average (8%), and missed our mark on the changes between like reactions (0.28 eV off, or about 100% of their mean size). On those molecules ωB97M-V (7%) and CCSD(T) (5%) met our marks. The highest step of one atom's removal didn't predict the measured activation energies of eight whole etches of Si and SiO₂, and missed our mark. Three of those, all by halogens or their atoms, had a stage for which no path to a stable product was found, and the other five were off by 0.8 eV on average (about 80%).", "In a random 44 steps with a whole barrier, a harder search from another seed moved that by a mean 0.04 eV (3%), and lowered no highest saddle by over 0.05 eV, but in two it found only a barrier 0.3 or 0.5 eV (5 or 48%) higher. Of eight with a partial or stray path, it lowered one by 1.05 eV (75% of those barriers' mean). Of 11 with no barrier, it gave a saddle in one. ", "Energies are electronic ones, extrapolated to no smearing, with no zero-point, thermal or entropy terms and no spin–orbit coupling. They hold for this slab and coverage, and the slab's size wasn't varied for this case."], "doubts": ["In this step both of the molecule's halves form new bonds. A step in which one atom is taken and the rest escapes as a radical wasn't searched, and may be easier.", "Some of these results are doubtful; see the notes after them."], "reacting_bonds": {"mechanism_searched": "The reacting Si atom gains Cl, and the Si atom from which it parts gains Cl.", "where_the_product's_search_began": "directly", "bonds_to_form": ["Si46–Cl73", "Si45–Cl74"], "bonds_to_break": ["Cl73–Cl74", "Si46–Si45"]}, "outcome": "No path for this step was found, so the barrier is unknown. The search ended thus: “The etchant had already reacted where the path began.” The product is the lowest that a separate search with the potential found, relaxed by DFT. That was the first search's, and a lower one was then found.", "values": [{"quantity": "barrier", "definition": "No path was found.", "eV": null}, {"quantity": "adsorption energy", "definition": "The energy of the adsorbed complex less that of the reactants apart. It's negative where the gas binds, before it reacts. Only places near the reacting sites were searched.", "eV": {"r²SCAN+rVV10": -0.23, "HSE06-D3(BJ)": -0.24, "rev-vdW-DF2": -0.25, "RPBE": 0.14}, "agreement": "The slab's 3 methods with dispersion agree on the sign, and span 0.02 eV, or 9% of r²SCAN+rVV10's value. RPBE, without dispersion, has the opposite sign to r²SCAN+rVV10.", "zero_point_term_to_add_eV": {"r²SCAN+rVV10": 0.02}}, {"quantity": "reaction energy, with further reactions", "definition": "The energy of the surface after the step less that of the reactants apart. It's negative where the step releases energy. It isn't that of the equation as written, since other bonds have changed too (in the surface after the step, Si30–Si45 parted).", "eV": {"r²SCAN+rVV10": -0.61, "HSE06-D3(BJ)": -0.54, "rev-vdW-DF2": -0.58, "RPBE": 0.06, "ωB97M-V": -0.71}, "agreement": "The slab's 4 methods with dispersion agree on the sign, and span 0.17 eV, or 28% of r²SCAN+rVV10's value. RPBE, without dispersion, has the opposite sign to r²SCAN+rVV10.", "zero_point_term_to_add_eV": {"r²SCAN+rVV10": 0.04}}, {"quantity": "reaction energy to the lowest product found", "definition": "The same equation's energy, to the lowest product of a separate search over sites and conformers, which a learned potential proposed and DFT relaxed. No path to that product was calculated. This case's series take this value. Its route or site: directly. In it Si37 is bonded to Cl74, Si50, Si49 and Si31; Si46 is bonded to H64, Cl73, Si45, Si43 and Cl74; Cl73 is bonded to Si46; Cl74 is bonded to Si37 and Si46. In the lowest product Cl74 bridges Si37 and Si46, which the equation doesn't show.", "eV": {"r²SCAN+rVV10": -0.74, "HSE06-D3(BJ)": -0.78, "rev-vdW-DF2": -0.62, "RPBE": 0.13, "ωB97M-V": -0.73}, "agreement": "The slab's 4 methods with dispersion agree on the sign, and span 0.16 eV, or 22% of r²SCAN+rVV10's value. RPBE, without dispersion, has the opposite sign to r²SCAN+rVV10."}], "states": {"about": "All of these are r²SCAN+rVV10's, unless a key names another method. An atom's number is its place in the cell, and a bonded neighbour is any atom within about 1.3 times the sum of the covalent radii, which at a saddle can be a mere contact. Energies count from the surface before the step, with any arriving gas far away. Stiff vibrations are the harmonic ones above 1300 cm⁻¹, of the atoms around the reacting bonds alone. Bader's charges are left out where their basins were doubtful, and on a slab with covalent bonds between like atoms, where their signs can mislead. Löwdin's are on another scale, and are too positive by the electrons that their orbitals miss, as their mean shows. A slab's gap and edges are those of the whole thin slab at its k-points, surface states and underside included, so they aren't the material's own. Those points omit Γ, so they can overstate even the slab's gap, and serve only to compare states. Where a molecule has no bound empty level, its LUMO is a state of its box. The dipole is the whole cell's, and is positive where its positive end is on top.", "in_order": [{"state": "the surface before the step", "is": "a minimum", "lengths_Å": {"Si46–Si45": 2.34}, "stiff_vibrations_per_cm": [2143, 2144, 2146, 2151], "bonded_neighbours_Å": {"Si45": "Si46 2.34, Si54 2.35, Si48 2.35, Si30 2.35", "Si46": "H64 1.49, Si45 2.34, Si37 2.35, Si43 2.35"}, "loewdin_charges_e": {"Si45": 0.02, "Si46": 0.15, "mean of all atoms": 0.04}, "gap_eV": {"r²SCAN+rVV10": 1.42, "HSE06-D3(BJ)": 1.85}, "band_edges_from_the_vacuum_eV": {"r²SCAN+rVV10": {"highest_filled": -5.04, "lowest_empty": -3.62}, "HSE06-D3(BJ)": {"highest_filled": -5.27, "lowest_empty": -3.42}}, "dipole_e_Å": 0.0}, {"state": "the arriving gas", "is": "a molecule of Cl₂", "lengths_Å": {"Cl73–Cl74": 1.99}, "bonded_neighbours_Å": {"Cl73": "Cl74 1.99", "Cl74": "Cl73 1.99"}, "loewdin_charges_e": {"Cl73": 0.05, "Cl74": 0.05, "mean of all atoms": 0.05}, "homo_lumo_gap_eV": {"r²SCAN+rVV10": 3.47, "HSE06-D3(BJ)": 4.75}}, {"state": "the adsorbed complex", "is": "a minimum off the path, the lowest that was found with the gas whole, which may lie at another site", "energy_eV": -0.23, "lengths_Å": {"Cl73–Cl74": 2.04, "Cl73–H68": 2.12, "Cl73–Si50": 3.22}, "stiff_vibrations_per_cm": [2148, 2149, 2151, 2171], "bonded_neighbours_Å": {"Si50": "H68 1.52, Si41 2.34, Si37 2.35, Si38 2.35", "H68": "Si50 1.52", "Cl73": "Cl74 2.04", "Cl74": "Cl73 2.04"}, "loewdin_charges_e": {"Si50": 0.18, "H68": -0.05, "Cl73": 0.04, "Cl74": -0.02, "mean of all atoms": 0.04}, "gap_eV": {"r²SCAN+rVV10": 1.14, "HSE06-D3(BJ)": 1.8}, "dipole_e_Å": -0.16}, {"state": "the surface after the step", "is": "a minimum", "energy_eV": -0.61, "lengths_Å": {"Si46–Cl73": 2.24, "Si45–Cl74": 2.1, "Cl73–Cl74": 3.16, "Si46–Si45": 3.77}, "stiff_vibrations_per_cm": [2118, 2119, 2150, 2166], "bonded_neighbours_Å": {"Si45": "Cl74 2.10, Cl73 2.24, Si48 2.33, Si54 2.33", "Si46": "H64 1.49, Cl73 2.24, Si43 2.32, Si37 2.32", "Cl73": "Si45 2.24, Si46 2.24", "Cl74": "Si45 2.10"}, "loewdin_charges_e": {"Si45": 0.58, "Si46": 0.41, "Cl73": -0.04, "Cl74": -0.24, "mean of all atoms": 0.04}, "gap_eV": {"r²SCAN+rVV10": 1.38, "HSE06-D3(BJ)": 1.8}, "band_edges_from_the_vacuum_eV": {"r²SCAN+rVV10": {"highest_filled": -4.89, "lowest_empty": -3.52}, "HSE06-D3(BJ)": {"highest_filled": -5.12, "lowest_empty": -3.33}}, "dipole_e_Å": 0.16, "other_bonds_since_the_reactants": "Si45–Cl73 formed, and Si30–Si45 parted"}]}, "structures": {"about": "Positions in Å of the reacting groups and the atoms that hold them, with the vacuum along +z. The minima and saddles are r²SCAN+rVV10's. The slab is periodic in its plane, so two bonded atoms may be printed a cell apart.", "the surface before the step": "Si30 3.85 2.22 11.42; Si37 5.77 5.55 13.77; Si43 1.93 5.55 13.77; Si45 3.85 2.22 13.77; Si46 3.85 4.44 14.53; Si48 5.77 1.11 14.53; Si54 1.93 1.11 14.53; H64 3.85 4.44 16.03", "the surface after the step": "Si30 3.85 2.22 11.76; Si37 5.84 5.57 13.71; Si43 1.85 5.57 13.71; Si45 3.85 1.47 15.45; Si46 3.84 5.19 14.83; Si48 6.01 0.96 14.73; Si54 1.69 0.96 14.73; H64 3.84 6.12 16.00; Cl73 3.85 3.52 16.33; Cl74 3.85 0.52 17.32"}, "notes_on_the_results": {"doubts": ["By the surface after the step, Si30–Si45 parted too. The equation doesn't show that, and the energies include it.", "In the surface after the step Cl73 bridges Si45 and Si46, which the equation doesn't show."]}, "run_times": ["search for the step's paths with the learned potential PET-MAD and D3(BJ), 2 runs (74 atoms): 820 to 2,950 s each on 16 vCPUs (AMD EPYC, Intel Xeon).", "starts for a second search with the learned potential PET-MAD and D3(BJ), 2 runs (74 atoms): 105 to 175 s each on 8 vCPUs (AMD EPYC, Intel Xeon).", "searches for saddles and their ends with a learned potential, and not DFT, 2 runs (74 atoms): 21 to 117 s each on one shared H100.", "r²SCAN+rVV10 relaxation, with the learned potential PET-MAD choosing the steps, 10 runs (72 to 74 atoms): 28 to 86 s each on 16 vCPUs (AMD EPYC, Intel Xeon).", "r²SCAN+rVV10 single point, with a search for lower electronic states, 16 runs (72 to 74 atoms): 38 to 75 s each on 16 vCPUs (AMD EPYC, Intel Xeon).", "r²SCAN+rVV10 relaxation of a molecule in the DFT code, with the learned potential PET-MAD choosing the steps (2 atoms): 10 s on 8 vCPUs (AMD EPYC).", "r²SCAN+rVV10 single point of a molecule in the DFT code, with a search for lower electronic states (2 atoms): 13 s on 8 vCPUs (AMD EPYC).", "r²SCAN+rVV10 search for saddles and their ends in the DFT code, with the learned potential PET-MAD choosing the steps, 2 runs (74 atoms): 860 to 874 s each on 16 vCPUs (AMD EPYC).", "search for the lowest product with the learned potential PET-MAD and D3(BJ) (74 atoms): 153 s on 16 vCPUs (AMD EPYC).", "rev-vdW-DF2 single point of a molecule in the DFT code, with a search for lower electronic states (2 atoms): 9 s on 8 vCPUs (AMD EPYC).", "RPBE single point of a molecule in the DFT code, with a search for lower electronic states (2 atoms): 5 s on 8 vCPUs (AMD EPYC).", "HSE06-D3(BJ) single point of a molecule in the DFT code, with a search for lower electronic states (2 atoms): 9 s on 8 vCPUs (AMD EPYC).", "ωB97M-V single point of a molecule in the DFT code, with a search for lower electronic states (2 atoms): 19 s on 8 vCPUs (AMD EPYC).", "rev-vdW-DF2 single point, with a search for lower electronic states, 4 runs (72 to 74 atoms): 28 to 72 s each on 16 vCPUs (AMD EPYC, Intel Xeon).", "RPBE single point, with a search for lower electronic states, 4 runs (72 to 74 atoms): 24 to 59 s each on 16 vCPUs (AMD EPYC).", "HSE06-D3(BJ) single point, with a search for lower electronic states, 3 runs (72 to 74 atoms): 14 to 17 s each on one H200.", "ωB97M-V single point, with a search for lower electronic states, 2 runs (72 to 74 atoms): 33 to 37 s each on one H200.", "r²SCAN+rVV10 force constants by finite differences in the DFT code, 10 runs (72 to 74 atoms): 412 to 897 s each on 16 vCPUs (AMD EPYC, AMD EPYC 9755, Intel Xeon 6975P-C).", "r²SCAN+rVV10 force constants by finite differences in the DFT code (2 atoms): 23 s on 8 vCPUs (AMD EPYC).", "single points on a second search's paths with the learned potential PET-MAD and D3(BJ) (74 atoms): 29 s on 4 vCPUs (AMD EPYC).", "rev-vdW-DF2 single points on 3 structures in the DFT code, with a search for lower electronic states, 2 runs (74 atoms): 121 to 212 s each on 16 vCPUs (AMD EPYC, Intel Xeon).", "RPBE single points on 3 structures in the DFT code, with a search for lower electronic states, 2 runs (74 atoms): 83 to 101 s each on 16 vCPUs (AMD EPYC).", "HSE06-D3(BJ) single points on 3 structures in the DFT code, with a search for lower electronic states (74 atoms): 44 s on one H200.", "search for open lines to the bond with the learned potential PET-MAD and D3(BJ) (74 atoms): 516 s on 16 vCPUs (AMD EPYC).", "search for an intact product with the learned potential PET-MAD and D3(BJ) (74 atoms): 281 s on 16 vCPUs (AMD EPYC).", "HSE06-D3(BJ) single point, with a search for lower electronic states (74 atoms): 190 s on 16 vCPUs (AMD EPYC).", "ωB97M-V single point, with a search for lower electronic states (74 atoms): 884 s on 16 vCPUs (Intel Xeon).", "r²SCAN+rVV10 search for a direct attack in the DFT code, with the learned potential PET-MAD choosing the steps (74 atoms): 262 s on 16 vCPUs (AMD EPYC).", "HSE06-D3(BJ) single points on 3 structures in the DFT code, with a search for lower electronic states (74 atoms): 77 s on one H100.", "single points of a molecule or a capped cluster in HSE06-D3(BJ), ωB97M-V, r²SCAN+rVV10, in a triple-zeta basis, in the DFT code, 5 runs (2 to 16 atoms): 3 to 13 s each on 8 vCPUs (AMD EPYC).", "CCSD(T) of a molecule or a capped cluster in a triple-zeta basis, with MP2 in a quadruple-zeta one, in the DFT code, 2 runs (2 to 14 atoms): 4 to 63 s each on 8 vCPUs (AMD EPYC).", "CCSD(T) of a molecule or a capped cluster in a triple-zeta basis, with MP2 in a quadruple-zeta one, in the DFT code, 3 runs (16 atoms): 34 to 112 s each on 16 vCPUs (AMD EPYC, Intel Xeon)."]}